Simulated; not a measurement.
{"title": "Selective deposition: the packing of a layer of butanal on amorphous MoO₃ with 4.1 OH per nm² (a model of molybdenum's native oxide)", "series": [{"series": "Selective deposition: a layer of butanal on each surface", "what_changes": "the surface"}, {"series": "Selective deposition: a layer of each inhibitor on amorphous MoO₃ with 4.1 OH per nm² (a model of molybdenum's native oxide)", "what_changes": "the inhibitor"}], "layer": "a layer of C₄H₈O from butanal, held by O–Mo and C–O bonds", "equation": "butanal → C₄H₈O*", "notation": "A star marks what is bound to the surface.", "method": {"slab": "The slab is a free film of fixed area, which a learned potential quenched from the melt, gave three split water molecules on top, and annealed. r²SCAN+rVV10 then relaxed it, and found no lower form in three anneals of 2 ps from 600 K. Its lower part is held, and its back is bare. For this record DFT relaxed all but the 43 held atoms of the slab's 105 (Mo₂₄H₆O₇₅), in a periodic cell of 13.00 by 13.00 Å at 120° (1.46 nm²) that is 32.5 Å high.", "dft": "Plane-wave PAW DFT, with a cutoff of 540 eV (around which the plane waves fade out), the Γ point alone, Gaussian smearing of 0.01 eV and a dipole correction. Each gas is one molecule in a box, at the same cutoff. Structures were converged on r²SCAN+rVV10's own forces, nearly always to 0.04 eV/Å, and to 0.1 unless a doubt says otherwise, by our optimiser, in which a learned potential only chooses the next point. Each energy is then a single point with a search for lower electronic states, magnetic ones included. The values in HSE06-D3(BJ), optB88-vdW, rev-vdW-DF2 and ωB97M-V are such single points on r²SCAN+rVV10's structures, and not those methods' own minima or saddles.", "form": "Its form is the product of a first reaction on the clean face: addition of its C=O across an anion and a cation of the face's.", "search": "Molecules were added one at a time, from 549 starts in all, which the potential PET-MAD (PET-MAD-S 1.6, learned from r²SCAN without spin), with D3(BJ) added, relaxed and ranked. In that search each took the lowest site that was left, and the earlier ones kept theirs, though DFT may have preferred other sites at each coverage. The best were also annealed from 450 K with a second learned potential. At each listed coverage DFT took a few steps from the best few of each search, and relaxed the lowest. A lower packing may exist."}, "known_errors": ["This method's transition states missed our check against measurements: r²SCAN+rVV10 put 18 of 19, mostly of small molecules on silicon and metals, lower against the gas than experiments do, and was off by 0.38 eV on average (76% of their mean size, or 3.7 decades in a rate at 250 °C), and rev-vdW-DF2 by 0.30 eV (59%). A second check judged r²SCAN+rVV10's mean errors by pass marks that we fixed beforehand. Its measurements are mostly of small molecules, and its desorptions mostly of weakly bound ones, near 200 K. The 55 free-energy barriers to desorption from metals were 22% off, mostly too high, which passes, but is no better than guessing one value for all (rev-vdW-DF2 was 30% off, mostly too low, and misses). Without Au and Ag r²SCAN+rVV10's error is 32%, which would miss. The 31 on bare oxides and graphite were 18% off, which passes (rev-vdW-DF2 was 29% off, and misses). The 20 prefactors of desorption were 1.5 decades off, mostly too high, which only just passes, but is no better than guessing one value for all. The 16 free-energy barriers to a first reaction on metals were 26% off, mostly too low, which misses (rev-vdW-DF2 was 26% off, mostly too low, and misses). The 14 free-energy barriers to a layer's decomposition on metals were 51% off, mostly too high, which misses, and is no better than guessing one value for all (rev-vdW-DF2 was 50% off, and misses). The worst was four times too high, in a perfect layer that left its fragments no free site, and 3 more layers gave no value. The 10 chances that a precursor reacts at a collision were 4.2 decades off, too high in 8, which misses, and is no better than guessing one value for all (rev-vdW-DF2 was 4.0 decades off, too high in 8, and misses). About half of those references are our estimates from the dose that saturates a face, whereas the calculation is for its best site. The 12 chances that H₂ or CH₄ reacts at a collision with a metal were 1.6 decades off, too high in 12, which passes (rev-vdW-DF2 was 1.0 decades off, too high in 10, and passes). The 43 full layers' densities were 27% off, which misses. On metals the outcome was right for 42 of 43 molecules that react on heating, and 18 of 27 that leave whole, which misses. Another 5 of its slowest cases hadn't ended. No rate was checked for a precursor of Mo, Ru or Hf, on a native oxide, or for any precursor on a layer.", "Of 30 random early layers that were searched again, twice as hard and from another seed, 28 (nine on conductors) were compared in r²SCAN+rVV10, as the other two had since been given another form. The full layer's count changed in 10 (36%), by one molecule in seven and by two in three, so its density is rough. At the same coverage the mean energy of adding moved by 0.05 eV on average (4% of its mean size), either way. The first molecule's moved by over 0.1 eV in five, and by 0.69 eV (32%) at most.", "This is one patch of 1.5 nm² of one glass, whose sites differ from each other and from other patches'. It has a hollow about 5 Å deep. All of its Mo is Mo(VI), where a real native oxide has lower oxides and the metal beneath it, which can take or give electrons.", "Every molecule takes one form, that of the first on the clean face, and counts only if it lies about as close to the face as that. Later reactions, such as further bonds to the face or cross-links, are left out, as are the barriers to adding each molecule. The cell holds a whole number of molecules, so the density comes in steps of 0.68 per nm². A real layer has disorder and gaps that so small a cell can't show.", "Energies are electronic ones, extrapolated to no smearing, with no zero-point, thermal or entropy terms and no spin–orbit coupling. They hold for this slab and coverage, and the slab's size wasn't varied for this case.", "These are calculated steps on ideal slabs, and no forecast of whether or where a film grows, even where the methods agree. A rule that we built on such steps called 22 of 50 published cases of selective deposition rightly (44%), where always saying “no selectivity” gets 25."], "doubts": ["Some of these results are doubtful; see the notes after them."], "coverages": {"about": "An energy of adding is the equation's, for each molecule that was added since the row before, and is negative where that is favourable. Heights are those of each molecule's top atom above the clean face's four highest heavy atoms. The hidden share and the widest opening (a circle's diameter) are of the molecules' van der Waals spheres, seen from straight above. The spacing is the mean distance to the nearest molecule's foot. Charges are Bader's, for each molecule's largest fragment. All but the energies are r²SCAN+rVV10's.", "in_order": [{"molecules": 0, "per_nm2": 0.0, "protons_on_the_face": {"O–H": 6}, "dipole_e_Å": 0.27, "levels_from_the_vacuum_eV": {"highest_filled": -8.36, "lowest_empty": -6.07}}, {"molecules": 1, "per_nm2": 0.7, "energy_of_adding_eV": {"r²SCAN+rVV10": -0.75, "rev-vdW-DF2": -0.57, "optB88-vdW": -0.66, "HSE06-D3(BJ)": -0.75, "ωB97M-V": -0.7}, "bonds_to_the_face": {"C–O": {"for_each_molecule": 1.0, "mean_Å": 1.47}}, "hydrogen_bonds": {"its O–H to the face's O": {"for_each_molecule": 1.0, "mean_Å": 2.01}}, "formulas_after_protons_moved": {"C₄H₉O": 1}, "heights_Å": [4.7], "spacing_Å": 13.0, "hidden_share": 0.18, "widest_opening_Å": 9.2, "charge_e": 0.69, "protons_on_the_face": {"O–H": 5}, "dipole_e_Å": 0.66, "levels_from_the_vacuum_eV": {"highest_filled": -7.79, "lowest_empty": -5.54}}, {"molecules": 2, "per_nm2": 1.4, "bonds_to_the_face": {"C–O": {"for_each_molecule": 1.0, "mean_Å": 1.46}, "C–Mo": {"for_each_molecule": 0.5, "mean_Å": 2.7}, "O–Mo": {"for_each_molecule": 0.5, "mean_Å": 1.88}}, "hydrogen_bonds": {"its O–H to the face's O": {"for_each_molecule": 0.5, "mean_Å": 1.76}}, "formulas_after_protons_moved": {"C₄H₈O": 1, "C₄H₉O": 1}, "heights_Å": [1.7, 2.6], "spacing_Å": 3.6, "hidden_share": 0.41, "widest_opening_Å": 7.5, "charge_e": 0.45, "protons_on_the_face": {"O–H": 5}, "dipole_e_Å": 0.79, "levels_from_the_vacuum_eV": {"highest_filled": -7.65, "lowest_empty": -5.58}}, {"molecules": 3, "per_nm2": 2.0, "bonds_to_the_face": {"C–O": {"for_each_molecule": 1.0, "mean_Å": 1.45}, "C–Mo": {"for_each_molecule": 0.3, "mean_Å": 2.66}, "O–Mo": {"for_each_molecule": 0.3, "mean_Å": 1.89}}, "hydrogen_bonds": {"its O–H to the face's O": {"for_each_molecule": 0.7, "mean_Å": 1.8}}, "formulas_after_protons_moved": {"C₄H₈O": 1, "C₄H₉O": 2}, "heights_Å": [1.1, 2.4, 4.2], "spacing_Å": 4.7, "hidden_share": 0.53, "widest_opening_Å": 5.0, "charge_e": 0.51, "protons_on_the_face": {"O–H": 4}, "dipole_e_Å": 0.9, "levels_from_the_vacuum_eV": {"highest_filled": -7.49, "lowest_empty": -5.39}}, {"molecules": 4, "per_nm2": 2.7, "bonds_to_the_face": {"C–O": {"for_each_molecule": 1.0, "mean_Å": 1.44}, "C–Mo": {"for_each_molecule": 0.2, "mean_Å": 2.64}, "O–Mo": {"for_each_molecule": 0.5, "mean_Å": 1.88}}, "hydrogen_bonds": {"its O–H to the face's O": {"for_each_molecule": 0.5, "mean_Å": 1.8}, "the face's O–H to its O": {"for_each_molecule": 0.2, "mean_Å": 1.61}}, "formulas_after_protons_moved": {"C₄H₈O": 2, "C₄H₉O": 2}, "heights_Å": [0.8, 1.9, 3.2, 3.6], "spacing_Å": 4.1, "hidden_share": 0.67, "widest_opening_Å": 4.0, "charge_e": 0.41, "protons_on_the_face": {"O–H": 4}, "dipole_e_Å": 1.04, "levels_from_the_vacuum_eV": {"highest_filled": -6.96, "lowest_empty": -5.18}}, {"molecules": 5, "per_nm2": 3.4, "bonds_to_the_face": {"C–O": {"for_each_molecule": 1.0, "mean_Å": 1.43}, "C–Mo": {"for_each_molecule": 0.2, "mean_Å": 2.7}, "O–Mo": {"for_each_molecule": 0.6, "mean_Å": 1.92}}, "hydrogen_bonds": {"its O–H to the face's O": {"for_each_molecule": 0.2, "mean_Å": 1.76}}, "formulas_after_protons_moved": {"C₄H₈O": 3, "C₄H₉O": 2}, "heights_Å": [1.2, 2.2, 2.3, 4.6, 4.8], "spacing_Å": 4.0, "hidden_share": 0.82, "widest_opening_Å": 2.2, "charge_e": 0.33, "protons_on_the_face": {"O–H": 4}, "dipole_e_Å": 1.23, "levels_from_the_vacuum_eV": {"highest_filled": -6.57, "lowest_empty": -4.9}}, {"molecules": 6, "per_nm2": 4.1, "bonds_to_the_face": {"C–O": {"for_each_molecule": 1.0, "mean_Å": 1.41}, "C–Mo": {"for_each_molecule": 0.2, "mean_Å": 2.69}, "O–Mo": {"for_each_molecule": 0.7, "mean_Å": 1.91}}, "formulas_after_protons_moved": {"C₄H₈O": 4, "C₄H₉O": 2}, "heights_Å": [1.8, 2.6, 2.6, 4.5, 5.4, 5.5], "spacing_Å": 3.3, "hidden_share": 0.89, "widest_opening_Å": 1.6, "charge_e": 0.3, "protons_on_the_face": {"O–H": 4}, "dipole_e_Å": 1.9, "levels_from_the_vacuum_eV": {"highest_filled": -6.15, "lowest_empty": -3.83}}, {"molecules": 7, "per_nm2": 4.8, "is": "the full layer", "bonds_to_the_face": {"C–O": {"for_each_molecule": 1.0, "mean_Å": 1.41}, "C–Mo": {"for_each_molecule": 0.3, "mean_Å": 2.58}, "O–Mo": {"for_each_molecule": 0.7, "mean_Å": 1.92}}, "hydrogen_bonds": {"the face's O–H to its O": {"for_each_molecule": 0.3, "mean_Å": 2.21}}, "formulas_after_protons_moved": {"C₄H₈O": 5, "C₄H₉O": 2}, "heights_Å": [1.4, 2.6, 2.7, 4.3, 4.9, 5.0, 5.5], "spacing_Å": 3.3, "hidden_share": 0.93, "widest_opening_Å": 1.6, "charge_e": 0.29, "protons_on_the_face": {"O–H": 4}, "dipole_e_Å": 1.63, "levels_from_the_vacuum_eV": {"highest_filled": -6.29, "lowest_empty": -4.36}}, {"molecules": 8, "per_nm2": 5.5, "is": "one more than the full layer", "bonds_to_the_face": {"C–O": {"for_each_molecule": 1.0, "mean_Å": 1.41}, "C–Mo": {"for_each_molecule": 0.4, "mean_Å": 2.57}, "O–Mo": {"for_each_molecule": 0.8, "mean_Å": 1.94}}, "hydrogen_bonds": {"its O–H to the face's O": {"for_each_molecule": 0.1, "mean_Å": 2.03}, "the face's O–H to its O": {"for_each_molecule": 0.2, "mean_Å": 2.16}}, "formulas_after_protons_moved": {"C₄H₈O": 6, "C₄H₉O": 2}, "heights_Å": [1.1, 2.4, 2.6, 4.3, 4.9, 4.9, 5.6, 6.9], "spacing_Å": 3.0, "hidden_share": 0.97, "widest_opening_Å": 0.7, "charge_e": 0.27, "protons_on_the_face": {"O–H": 4}, "dipole_e_Å": 1.7, "levels_from_the_vacuum_eV": {"highest_filled": -6.2, "lowest_empty": -4.29}}]}, "full_layer": {"criterion": "By our own criterion the layer is full once further molecules would each gain over 0.5 eV less than the first, on average. That is the least limit that we use.", "molecules": 7, "per_nm2": 4.8, "count_by_each_method_among_the_listed_coverages": {"r²SCAN+rVV10": 7, "rev-vdW-DF2": 7, "optB88-vdW": 7, "HSE06-D3(BJ)": 7, "ωB97M-V": 7}}, "values": [{"quantity": "the energy of adding the first molecule", "eV": {"r²SCAN+rVV10": -0.75, "rev-vdW-DF2": -0.57, "optB88-vdW": -0.66, "HSE06-D3(BJ)": -0.75, "ωB97M-V": -0.7}, "agreement": "The slab's 5 methods with dispersion agree on the sign, and span 0.18 eV, or 24% of r²SCAN+rVV10's value."}, {"quantity": "the mean energy of adding a molecule, up to the full layer", "eV": {"r²SCAN+rVV10": -0.66, "rev-vdW-DF2": -0.52, "optB88-vdW": -0.67, "HSE06-D3(BJ)": -0.55, "ωB97M-V": -0.56}, "agreement": "The slab's 5 methods with dispersion agree on the sign, and span 0.15 eV, or 23% of r²SCAN+rVV10's value."}], "notes": ["HSE06-D3(BJ)'s values are less sure, since the program warned of the clean slab, the cell with 1 molecule, the cell with 2 molecules, the cell with 3 molecules, the cell with 4 molecules, the cell with 5 molecules, the cell with 6 molecules, the cell with 7 molecules, the cell with 8 molecules and the layer with a hole (dispersion reference change)."], "structure": {"about": "The full layer as r²SCAN+rVV10 relaxed it, in Å, without the hydrogens on carbon. The vacuum lies along +z.", "cell_in_the_plane": [[13.0, 0.0], [-6.5, 11.26]], "molecules": ["C 3.38 6.90 16.87; C 2.45 6.31 17.91; C 1.22 5.70 17.23; C 0.20 5.20 18.21; O -0.70 6.20 18.70", "C 8.23 1.19 21.99; C 8.46 2.65 22.35; C 9.02 3.51 21.22; C 10.48 3.26 20.90; O 10.74 2.02 20.31", "C 5.05 6.76 21.28; C 5.27 7.34 19.89; C 6.46 8.28 19.84; C 6.81 8.80 18.46; O 7.25 7.77 17.59", "C -5.61 12.98 21.93; C -5.55 13.43 20.48; C -5.82 12.28 19.52; C -5.86 12.71 18.07; O -4.62 13.27 17.65", "C -2.18 10.54 22.20; C -2.31 10.79 20.71; C -2.78 9.56 19.95; C -2.67 9.75 18.45; O -3.12 8.66 17.72", "C 5.47 3.26 19.55; C 6.48 3.97 18.66; C 7.31 2.98 17.85; C 8.41 3.63 17.02; O 7.92 4.69 16.24", "C 7.47 -1.90 19.66; C 7.92 -1.23 18.37; C 9.20 -0.43 18.57; C 9.78 0.09 17.27; O 10.11 -0.96 16.41"], "atoms_of_the_face_that_they_are_bonded_to": "O -6.00 11.60 17.21; O -0.70 4.24 17.64; Mo 10.59 5.39 18.61; Mo -2.15 8.24 16.03; O 10.97 4.29 20.07; O 9.41 4.14 17.86; O 5.67 9.37 17.87; Mo 6.55 4.75 14.92; Mo -3.67 12.00 16.60; Mo 5.51 10.56 16.43; O 11.04 0.68 17.47; H 10.48 2.04 19.37; O -3.43 10.87 18.08; H -4.77 7.87 17.60"}, "notes_on_the_results": {"doubts": ["By r²SCAN+rVV10 this form wouldn't be taken up in 100 s at 100 Pa and then stay for a second, between 100 and 300 °C, so the layer may not form.", "A proton moved as the first molecule relaxed, so that its energy is that of C₄H₉O, and not quite its equation's.", "D3's coefficients for Mo switch near these structures, by a step of about 0.17 eV for each such atom, so HSE06-D3(BJ)'s values are less sure."]}, "run_times": ["search for a layer's packing with the learned potential PET-MAD and D3(BJ), 9 runs (118 to 222 atoms): 381 to 716 s each on 32 vCPUs (AMD EPYC, Intel Xeon).", "r²SCAN+rVV10 relaxation, with the learned potential PET-MAD choosing the steps, 10 runs (105 to 196 atoms): 22 to 1,220 s each on 16 vCPUs (AMD EPYC, Intel Xeon).", "r²SCAN+rVV10 single point, with a search for lower electronic states, 13 runs (105 to 222 atoms): 217 to 784 s each on 16 vCPUs (AMD EPYC, Intel Xeon).", "anneals by molecular dynamics, and relaxations with a learned potential, and not DFT, 9 runs (118 to 222 atoms): 125 to 241 s each on one shared H100.", "r²SCAN+rVV10 start of a relaxation, with the learned potential PET-MAD choosing the steps, 45 runs (118 to 222 atoms): 66 to 516 s each on 16 vCPUs (AMD EPYC, Intel Xeon).", "r²SCAN+rVV10 relaxation of a molecule in the DFT code, with the learned potential PET-MAD choosing the steps (13 atoms): 26 s on 8 vCPUs (AMD EPYC).", "r²SCAN+rVV10 single point of a molecule in the DFT code, with a search for lower electronic states (13 atoms): 25 s on 8 vCPUs (AMD EPYC).", "search for a layer's weakest molecule with the learned potential PET-MAD and D3(BJ), 2 runs (196 to 209 atoms): 125 to 252 s each on 16 vCPUs (AMD EPYC, Intel Xeon).", "rev-vdW-DF2 single point, with a search for lower electronic states, 9 runs (105 to 209 atoms): 49 to 225 s each on 16 vCPUs (AMD EPYC, Intel Xeon).", "optB88-vdW single point, with a search for lower electronic states, 9 runs (105 to 209 atoms): 43 to 223 s each on 16 vCPUs (AMD EPYC, Intel Xeon).", "HSE06-D3(BJ) single point, with a search for lower electronic states (105 atoms): 23 s on one H100.", "ωB97M-V single point, with a search for lower electronic states (105 atoms): 66 s on one H100.", "HSE06-D3(BJ) single point, with a search for lower electronic states, 8 runs (118 to 209 atoms): 442 to 1,509 s each on 16 vCPUs (AMD EPYC, Intel Xeon).", "ωB97M-V single point, with a search for lower electronic states, 5 runs (118 to 209 atoms): 2,037 to 8,001 s each on 16 vCPUs (AMD EPYC, Intel Xeon).", "a run of the DFT code that needed more memory, 3 runs (131 to 183 atoms): 685 to 733 s each on 16 vCPUs (AMD EPYC).", "ωB97M-V single point, with a search for lower electronic states, 3 runs (131 to 183 atoms): 1,710 to 4,459 s each on 32 vCPUs (AMD EPYC, Intel Xeon).", "rev-vdW-DF2 single point of a molecule in the DFT code, with a search for lower electronic states (13 atoms): 36 s on 8 vCPUs (AMD EPYC).", "optB88-vdW single point of a molecule in the DFT code, with a search for lower electronic states (13 atoms): 39 s on 8 vCPUs (AMD EPYC).", "HSE06-D3(BJ) single point of a molecule in the DFT code, with a search for lower electronic states (13 atoms): 35 s on 8 vCPUs (Intel Xeon).", "ωB97M-V single point of a molecule in the DFT code, with a search for lower electronic states (13 atoms): 126 s on 8 vCPUs (AMD EPYC)."]}